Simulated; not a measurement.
{"title": "Cl• breaking the Ge–Ge dimer bond of (*Ge)₂(*GeCl)GeCl, on Ge(100)-(2×1), with one Cl on each dimer atom", "sort": "a radical's attack on a dimer bond", "process": "chemical etching, by neutral molecules or atoms in a vacuum, with no ions, light or solvent", "equation": "(*Ge)₂(*GeCl)GeCl + Cl(g) → (*Ge)₂GeCl₂ + *GeCl•", "notation": "A star marks an atom that is bound to the rest of the solid, a dot a dangling bond, and (g) one molecule or atom in the gas.", "surface": "Ge(100)-(2×1), with one Cl on each dimer atom.", "molecules": ["Cl, chlorine atom"], "series": [{"series": "A radical breaks one of a surface atom's bonds (the surface: Ge(100)-(2×1), with one Cl on each dimer atom; the site: 1; the bond: to *GeCl (a dimer bond); the atom's end groups: Cl; the atom's bonds to the solid: 3; the atom that the radical attacks: the reacting one)", "what_changes": "the etchant", "here": "Cl"}, {"series": "A radical breaks one of a surface atom's bonds (the etchant: Cl; the surface: Ge(100)-(2×1), with one Cl on each dimer atom; the site: 1; the atom's end groups: Cl; the atom's bonds to the solid: 3; the atom that the radical attacks: the reacting one; the kind of bond: one to the solid)", "what_changes": "the bond", "here": "to *GeCl (a dimer bond)"}, {"series": "A radical breaks one of a surface atom's bonds (the etchant: Cl; the atom's end groups: Cl; the atom's bonds to the solid: 3; the atom that the radical attacks: the reacting one; the kind of bond: one to the solid)", "what_changes": "the surface and its site, and where an atom has unlike bonds the one that breaks", "here": "Ge(100)-(2×1), with one Cl on each dimer atom; site 1; (*Ge)₂(*GeCl)GeCl; bond to *GeCl (a dimer bond)"}, {"series": "A radical breaks one of a surface atom's bonds (the etchant: Cl; the surface: Ge(100)-(2×1), with one Cl on each dimer atom; the site: 1; the atom's end groups at first: Cl; the atom that the radical attacks: the reacting one; the kind of bond: one to the solid; the earlier steps' gas: Cl₂)", "what_changes": "the number of earlier steps on that atom, and where an atom has unlike bonds the one that breaks", "here": "0, (*Ge)₂(*GeCl)GeCl, bond to *GeCl (a dimer bond)"}, {"series": "A radical breaks one of a surface atom's bonds (the etchant: X; the surface: Ge(100)-(2×1), with one X on each dimer atom; the site: 1; the bond: to *GeX (a dimer bond); the atom's end groups: X; the atom's bonds to the solid: 3; the atom that the radical attacks: the reacting one)", "what_changes": "the halogen X", "here": "Cl"}], "method": {"slab": "The slab was cut from the bulk crystal, with 7 atomic layers and an H-capped back. The lowest 2 layers and their H are held. For this record DFT relaxed all but the 32 held atoms of the slab's 80 (Ge₅₆H₁₆Cl₈), in a periodic cell of 11.31 by 11.31 Å at 90° (1.28 nm²) that is 27.5 Å high.", "dft": "Plane-wave PAW DFT, with a cutoff of 510 eV (around which the plane waves fade out), a 2×2 mesh of k-points shifted from Γ by 0.5 and 0.5 of a step, Gaussian smearing of 0.01 eV and a dipole correction. Each gas is one molecule in a box, at the same cutoff. Structures were converged on r²SCAN+rVV10's own forces, to 0.03 eV/Å unless a doubt says otherwise, by our optimiser, in which a learned potential only chooses the next point. Each energy is then a single point with a search for lower electronic states, magnetic ones included. The values in HSE06-D3(BJ), rev-vdW-DF2 and RPBE are such single points on r²SCAN+rVV10's structures, and not those methods' own minima or saddles. RPBE has no dispersion term, so can put a state that dispersion binds, as it does a large adsorbed molecule, far too high.", "search": "Paths were searched with the potential PET-MAD (PET-MAD-S 1.6, learned from r²SCAN without spin), with D3(BJ) added. From 1 choice of reacting atoms it relaxed 96 poses with the bonds half made, tried to climb from 3 of them to saddles, and drove the bonds from 10 other starts, and found 10 paths, repeats included. The lowest paths, if any, were then tried in DFT. A lower path, or another reaction altogether, may exist. Any barrier between the gas and the path's start wasn't searched for in DFT. Beside those counts, a second search from 21 new starts, with another learned potential, offered DFT two further paths. Paths that begin after some other reaction were refused. The lowest product was also sought by a second search, from new starts. Products with no other broken bond were also sought from every side of the bond. DFT's best path from those searches began with the radical already bound. In a further try DFT led the etchant to the bond along 5 open lines, which PET-MAD had helped to choose. On a line, one of the etchant's atoms was held near points 0.2 Å apart while the rest relaxed roughly, and was then let go. Saddles were sought freely from the humps of any line that ended as asked. Of 5 starts, 2 gave the step's new bonds with no other change, and 3 took the etchant to another atom or bond. The path that is given came from that try.", "clusters": "A value “on a cluster” is the slab's in HSE06-D3(BJ), plus the named method's less HSE06-D3(BJ)'s on H12Cl3Ge9, which is cut from each structure around the reacting atoms, with H on its 12 cut bonds. A gas is its own cluster. Those runs are the DFT code's, all-electron and scalar-relativistic, with the functionals in x2c-TZVPPall with added diffuse functions, and with no counterpoise correction. Whatever the cluster leaves out, such as most of a molecule's binding by dispersion, stays the hybrid's. As a test of the cut, the change from r²SCAN+rVV10 to HSE06-D3(BJ) in the reaction energy differs by 0.00 eV between cluster and slab, or 0% of that value.", "zero_point_terms": "They are harmonic, from the vibrations of 9 atoms at and around the reacting bonds, with all the others held.", "warnings": "The optimiser's points go through the program's interface for dynamics, which can warn of a trajectory's energy whenever the search jumps to an unrelated structure. A real change of electronic state at a given structure shows against its single point, and is then listed as a doubt."}, "known_errors": ["For five abstractions of H from silanes and germane by H or Br atoms in the gas, whose measured activation energies are 0.03 to 0.22 eV, r²SCAN+rVV10 and HSE06-D3(BJ) gave no barrier, and CCSD(T) on r²SCAN+rVV10's paths was 67% too low, so all missed our mark. The highest step of one atom's removal didn't predict the measured activation energies of eight whole etches of Si and SiO₂, and missed our mark. Three of those, all by halogens or their atoms, had a stage for which no path to a stable product was found, and the other five were off by 0.8 eV on average (about 80%).", "In a random 44 steps with a whole barrier, a harder search from another seed moved that by a mean 0.04 eV (3%), and lowered no highest saddle by over 0.05 eV, but in two it found only a barrier 0.3 or 0.5 eV (5 or 48%) higher. Of eight with a partial or stray path, it lowered one by 1.05 eV (75% of those barriers' mean). Of 11 with no barrier, it gave a saddle in one. ", "Energies are electronic ones, extrapolated to no smearing, with no zero-point, thermal or entropy terms and no spin–orbit coupling. They hold for this slab and coverage, and the slab's size wasn't varied for this case."], "doubts": ["Semilocal DFT spreads an unpaired electron too widely, which usually lowers a radical's barriers, and can remove them.", "Spin–orbit coupling is left out. It lowers a free halogen atom more than a bound one, so energies from the gas are too low, slightly for Cl and most for I."], "reacting_bonds": {"mechanism_searched": "The radical binds to the reacting Ge atom, and the bond parts. An attack on the bond's other atom is another step.", "site_and_mechanism": "directly", "bonds_to_form": ["Ge49–Cl81"], "bonds_to_break": ["Ge49–Ge52"]}, "outcome": "No barrier was found along this path. DFT followed it to the reacted state. It starts 0.19 eV below the reactants apart, with the gas's nearest atom 3.5 Å from one of the surface's. The etchant was led in along one line, and was let go 2.5 Å from the atom at which it was aimed. From any point to a later one the energy rose by no more than 0.01 eV. On that line the radical first bound to the bond's other atom, and was led on from there. A free one would probably rest there, and the barrier onward from there isn't given.", "values": [{"quantity": "barrier from the path's start to its end, for a radical that is led past another atom"}, {"quantity": "reaction energy", "definition": "The energy of the path's end less that of the reactants apart. It's negative where the step releases energy. The product is the minimum in which this path ends, and may not be the lowest.", "eV": {"r²SCAN+rVV10": -1.74, "HSE06-D3(BJ)": -1.67, "rev-vdW-DF2": -1.75, "RPBE": -0.96, "ωB97M-V on a cluster": -1.7}, "agreement": "The slab's 3 methods with dispersion agree on the sign, and span 0.08 eV, or 5% of r²SCAN+rVV10's value. RPBE, without dispersion, has the same sign as r²SCAN+rVV10.", "zero_point_term_to_add_eV": {"r²SCAN+rVV10": 0.03}}], "notes": ["A separate search over sites and conformers found no product of this equation alone that lies more than 0.05 eV below this path's."], "states": {"about": "All of these are r²SCAN+rVV10's, unless a key names another method. An atom's number is its place in the cell, and a bonded neighbour is any atom within about 1.3 times the sum of the covalent radii, which at a saddle can be a mere contact. Energies count from the surface before the step, with any arriving gas far away. Bader's charges are left out where their basins were doubtful, and on a slab with covalent bonds between like atoms, where their signs can mislead. Löwdin's are on another scale, and are too positive by the electrons that their orbitals miss, as their mean shows. Atoms' moments are Hirshfeld's. A slab's gap and edges are those of the whole thin slab at its k-points, surface states and underside included, so they aren't the material's own. Those points omit Γ, so they can overstate even the slab's gap, and serve only to compare states. The dipole is the whole cell's, and is positive where its positive end is on top.", "in_order": [{"state": "the surface before the step", "is": "a minimum", "lengths_Å": {"Ge49–Ge52": 2.52}, "bonded_neighbours_Å": {"Ge49": "Cl73 2.15, Ge41 2.45, Ge42 2.45, Ge52 2.52", "Ge52": "Cl76 2.15, Ge44 2.45, Ge45 2.45, Ge49 2.52"}, "loewdin_charges_e": {"Ge49": 0.32, "Ge52": 0.32, "mean of all atoms": 0.03}, "gap_eV": {"r²SCAN+rVV10": 1.32, "HSE06-D3(BJ)": 1.74}, "band_edges_from_the_vacuum_eV": {"r²SCAN+rVV10": {"highest_filled": -6.41, "lowest_empty": -5.09}, "HSE06-D3(BJ)": {"highest_filled": -6.68, "lowest_empty": -4.93}}, "dipole_e_Å": -1.13}, {"state": "the arriving gas", "is": "an atom of Cl", "bonded_neighbours_Å": {"Cl81": "none"}, "loewdin_charges_e": {"Cl81": 0.01, "mean of all atoms": 0.01}, "moments_muB": {"molecule": 1.0, "Cl81": 1.0}}, {"state": "the path's start", "is": "no minimum, but the outer end of the line along which the etchant was led", "energy_eV": -0.19, "lengths_Å": {"Ge49–Cl81": 5.07, "Ge49–Ge52": 2.52}}, {"state": "the path's end", "is": "a minimum", "energy_eV": -1.74, "lengths_Å": {"Ge49–Cl81": 2.19, "Ge49–Ge52": 3.45}, "bonded_neighbours_Å": {"Ge49": "Cl73 2.16, Cl81 2.19, Ge42 2.44, Ge41 2.44", "Ge52": "Cl76 2.15, Ge44 2.44, Ge45 2.44", "Cl81": "Ge49 2.19"}, "loewdin_charges_e": {"Ge49": 0.53, "Ge52": 0.31, "Cl81": -0.15, "mean of all atoms": 0.03}, "moments_muB": {"cell": 1.0, "Ge52": 0.38}, "gap_eV": {"r²SCAN+rVV10": 0.71, "HSE06-D3(BJ)": 1.06}, "dipole_e_Å": -1.11}]}, "structures": {"about": "Positions in Å of the reacting groups and the atoms that hold them, with the vacuum along +z. The minima and saddles are r²SCAN+rVV10's. The slab is periodic in its plane, so two bonded atoms may be printed a cell apart.", "the path's start": "Ge41 4.29 4.17 14.00; Ge42 7.13 7.01 14.00; Ge44 7.01 1.47 14.02; Ge45 9.84 4.31 14.01; Ge49 6.17 5.13 15.23; Ge52 7.96 3.36 15.26; Cl73 5.75 5.61 17.28; Cl76 8.42 2.96 17.31; Cl81 7.75 5.02 20.05", "the path's end": "Ge41 4.29 4.14 13.99; Ge42 7.17 7.03 13.99; Ge44 7.01 1.44 13.98; Ge45 9.88 4.31 13.98; Ge49 5.73 5.59 15.33; Ge52 8.16 3.15 15.27; Cl73 4.35 6.96 16.27; Cl76 9.06 2.26 17.01; Cl81 6.57 4.75 17.17"}, "run_times": ["search for the step's paths with the learned potential PET-MAD and D3(BJ) (81 atoms): 742 s on 16 vCPUs (AMD EPYC).", "starts for a second search with the learned potential PET-MAD and D3(BJ) (81 atoms): 136 s on 8 vCPUs (AMD EPYC).", "searches for saddles and their ends with a learned potential, and not DFT (81 atoms): 15 s on one shared H100.", "single points on a second search's paths with the learned potential PET-MAD and D3(BJ) (81 atoms): 103 s on 4 vCPUs (AMD EPYC).", "r²SCAN+rVV10 relaxation, with the learned potential PET-MAD choosing the steps, 6 runs (80 to 81 atoms): 51 to 2,309 s each on 16 vCPUs (AMD EPYC, Intel Xeon, Intel Xeon 6975P-C).", "r²SCAN+rVV10 single point, with a search for lower electronic states, 10 runs (80 to 81 atoms): 109 to 1,959 s each on 16 vCPUs (AMD EPYC, AMD EPYC 9755, Intel Xeon, Intel Xeon 6975P-C).", "r²SCAN+rVV10 relaxation of a molecule in the DFT code, with the learned potential PET-MAD choosing the steps (1 atoms): 75 s on 8 vCPUs (AMD EPYC).", "r²SCAN+rVV10 single point of a molecule in the DFT code, with a search for lower electronic states (1 atoms): 127 s on 8 vCPUs (AMD EPYC).", "r²SCAN+rVV10 search for saddles and their ends in the DFT code, with the learned potential PET-MAD choosing the steps (81 atoms): 11,782 s on 16 vCPUs (Intel Xeon).", "search for the lowest product with the learned potential PET-MAD and D3(BJ) (81 atoms): 94 s on 16 vCPUs (Intel Xeon).", "first guesses at the step's saddles with the learned potential PET-MAD and D3(BJ) (81 atoms): 136 s on 16 vCPUs (AMD EPYC).", "relaxations with a learned potential, and not DFT (81 atoms): 14 s on one shared H100.", "checks of the proposed structures with the learned potential PET-MAD and D3(BJ) (81 atoms): 17 s on 8 vCPUs (Intel Xeon).", "rev-vdW-DF2 single point of a molecule in the DFT code, with a search for lower electronic states (1 atoms): 102 s on 8 vCPUs (AMD EPYC).", "RPBE single point of a molecule in the DFT code, with a search for lower electronic states (1 atoms): 35 s on 8 vCPUs (AMD EPYC).", "HSE06-D3(BJ) single point of a molecule in the DFT code, with a search for lower electronic states (1 atoms): 33 s on 8 vCPUs (AMD EPYC).", "rev-vdW-DF2 single point, with a search for lower electronic states, 2 runs (80 to 81 atoms): 101 to 270 s each on 16 vCPUs (AMD EPYC, AMD EPYC 9755).", "RPBE single point, with a search for lower electronic states, 2 runs (80 to 81 atoms): 59 to 204 s each on 16 vCPUs (AMD EPYC, Intel Xeon 6975P-C).", "HSE06-D3(BJ) single point, with a search for lower electronic states (80 atoms): 24 s on one H200.", "rev-vdW-DF2 single points on 2 structures in the DFT code, with a search for lower electronic states (81 atoms): 326 s on 16 vCPUs (AMD EPYC).", "RPBE single points on 2 structures in the DFT code, with a search for lower electronic states (81 atoms): 258 s on 16 vCPUs (AMD EPYC).", "HSE06-D3(BJ) single points on 2 structures in the DFT code, with a search for lower electronic states (81 atoms): 39 s on one H200.", "r²SCAN+rVV10 force constants by finite differences in the DFT code, 4 runs (80 to 81 atoms): 542 to 2,654 s each on 16 vCPUs (AMD EPYC, Intel Xeon 6975P-C).", "r²SCAN+rVV10 force constants by finite differences in the DFT code (1 atoms): 80 s on 8 vCPUs (AMD EPYC).", "search for open lines to the bond with the learned potential PET-MAD and D3(BJ) (81 atoms): 918 s on 16 vCPUs (AMD EPYC).", "r²SCAN+rVV10 search for a direct attack in the DFT code, with the learned potential PET-MAD choosing the steps, 5 runs (81 atoms): 2,074 to 6,159 s each on 16 vCPUs (AMD EPYC, Intel Xeon 6975P-C).", "search for an intact product with the learned potential PET-MAD and D3(BJ) (81 atoms): 311 s on 16 vCPUs (AMD EPYC).", "HSE06-D3(BJ) single point, with a search for lower electronic states (81 atoms): 24 s on one H100.", "single points of a molecule or a capped cluster in HSE06-D3(BJ), ωB97M-V, r²SCAN+rVV10, in a triple-zeta basis, in the DFT code, 2 runs (23 to 24 atoms): 15 to 48 s each on 16 vCPUs (AMD EPYC).", "single points of a molecule or a capped cluster in HSE06-D3(BJ), ωB97M-V, r²SCAN+rVV10, in a triple-zeta basis, in the DFT code (1 atoms): 4 s on 8 vCPUs (AMD EPYC)."]}